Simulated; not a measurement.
{"formula": "Cs2MgU2Se6", "space_group": "C2/m", "property": "plasma frequency and Fermi velocity", "method": {"name": "r²SCAN+rVV10", "program": "The DFT code and BoltzTraP2 26.3.1", "known_error": "In our tests on 28 metals, its plasma frequencies missed the measured ones by 13% in the median and were mostly too high, most of all in the magnets Fe and FeSn, at 1.7 and 2.6 times the measured."}, "notes": ["BoltzTraP2 interpolated the bands from 9316 irreducible k-points. The sums over the Fermi surface are at 300 K, without spin–orbit coupling. The plasma frequency is Drude's, unscreened. All electrons are taken to have one mean free path λ, which isn't calculated. Correlations that make electrons heavier are left out.", "In reality an actinide's 5f bands are much changed by spin–orbit coupling and by correlation, which are left out, so these figures are only a rough guide wherever those bands reach the Fermi level.", "These are the figures of the magnetic order that is given, and can change much with that order.", "The remaining notes are on the crystal's structure and ground state.", "A partly filled 5f shell has several states in r²SCAN, and a calculation can end in one that is up to 0.1 eV per atom above the lowest, with another gap and another ranking of the magnetic orders.", "The ground state's moments on uranium are the spins alone, without the orbital moments that spin–orbit coupling brings. The real moments on uranium, and their order, may be quite different, or they may vanish.", "r²SCAN puts the filled 5f levels of uranium too high and the empty ones too low, which can close a gap, and then makes its magnetic order unreliable.", "The ground state's two gaps alone don't show whether spin–orbit coupling has inverted the bands.", "r²SCAN+rVV10 can give a metal moments that are too large, or that the real one lacks, and can choose the wrong order."], "caution": "Some of these results are doubtful; see the notes after them.", "structure": {"cell": {"a": 7.128, "b": 12.305, "c": 8.808, "beta": 105.49}, "sites": [["Cs", "4g", 0, 0.1651, 0], ["Mg", "2c", 0, 0, 0.5], ["U", "4h", 0, 0.3335, 0.5], ["Se", "4i", 0.2712, 0, 0.3199], ["Se", "8j", 0.2266, 0.1661, 0.6825]], "relaxed_in": "r²SCAN+rVV10", "starting_structure": "a calculated one from the Alexandria database"}, "values": {"plasma_frequency_eV": 0.51, "rms_fermi_velocity_1e5_m_per_s": 1.24, "resistivity_times_mean_free_path_1e-16_ohm_m2": 259, "lowest_plasma_frequency_eV": 0.06, "highest_plasma_frequency_eV": 0.85, "resistivity_times_mean_free_path_along_best_axis_1e-16_ohm_m2": 93.6, "resistivity_times_mean_free_path_along_worst_axis_1e-16_ohm_m2": null, "spin_polarisation_of_current_percent": 100}, "ground_state": {"method": "r²SCAN+rVV10", "program": "dft", "energy_above_hull_meV_per_atom": 18, "magnetic_order": "ferromagnetic", "kind_of_order_is_decided_in_this_method": false}, "notes_on_the_results": {"notes": ["The plasma frequency is 0.85 eV along a, 0.21 along b and 0.06 normal to the ab plane, with a root mean square of 0.51.", "The resistivity times λ is 93.6 × 10⁻¹⁶ Ω m² along a, 1200 along b and 11000 normal to the ab plane, with a harmonic mean of 259. A product of over 999 isn't given as a value, since it is only rough, and the k-mesh's noise can make it far too low.", "The mean plasma frequency is 0.51 eV for the majority spin and 0.00 eV for the minority spin, which add in squares. In these sums the two spins have 0.22 and 0.00 states per eV and atom. With one relaxation time, the current's spin polarisation is 100%, in favour of the majority spin.", "A plasma frequency under 0.2 eV may be mostly the k-mesh's noise.", "In this method it has few carriers, whose number rests on a slight overlap of the bands, so these figures are only rough.", "The remaining notes are on the crystal's structure and ground state.", "The magnetic order is undecided, since the lowest states are too close to rank with confidence."]}, "run_times": {"this_property": ["r²SCAN+rVV10 single point with band energies, 27 runs (11 atoms, 288 k-points, spin-polarised): from 37 s (bands at 63 k-points) to 3.9 min (bands at 669 k-points) on 16 vCPUs, summing to 44 min.", "BoltzTraP2, band interpolation and Boltzmann transport, 4 runs (11 atoms, 4 bands): from 3 s (172 irreducible k-points) to 8 s (1,177 irreducible k-points) on 4 vCPUs (Intel Xeon), summing to 19 s.", "BoltzTraP2, band interpolation and Boltzmann transport, 2 runs (11 atoms, 4 bands): 30 s (3,342 irreducible k-points) and 3.0 min (9,316 irreducible k-points) on 32 vCPUs (AMD EPYC).", "Together these used 14 vCPU-hours."]}}